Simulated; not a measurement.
{"formula": "LiMnO2", "space_group": "Pmmn", "property": "phonon spectrum", "method": {"name": "harmonic phonons by finite displacements in r²SCAN+U", "program": "The DFT code for the forces and phonopy 4.13 for the interpolation, with our own scripts for the force constants and sums", "known_error": "In our tests of r²SCAN on magnetic insulators, mostly with a U, the highest optical frequency at Γ, without any longitudinal shift, was typically 1% from the measured one and at worst 35% (17 crystals), and the entropy, which lacks the spins' part, up to 22% too low (4)."}, "notes": ["The force constants are from frozen waves at 10 distinct wavevectors, on a superlattice that is at least 10 Å across.", "Its magnetic state has less symmetry than its space group, as has any distortion that comes with it, which can split modes, and where it makes two kinds of one named point, the softer is listed.", "The LO–TO splitting is from Born charges and ε∞ found by perturbation theory with PBEsol+U, on the crystal as relaxed in PBEsol+U, with a U of 3.9 eV on Mn, so the longitudinal modes and the highest frequency are less sure than the rest.", "The optical frequencies at Γ are without the shift of the longitudinal modes.", "The sums over the modes are given whether or not the crystal survives to each temperature, and leave out anharmonicity, thermal expansion and the spins' part.", "An instability between the calculated wavevectors could be missed, as could a weak one to a uniform strain.", "The Debye temperature is that of a Debye spectrum with the same mean frequency, and can lie far from the usual one, which rests on the sound waves.", "The dispersion's lines are in the reciprocal axes of the conventional cell, and run from Γ up to the wave that doubles the primitive cell. A point with * is interpolated, which is least sure for the lowest branches, and can make a real mode imaginary. At ζ = 0 the longitudinal modes have their shift for that direction. The moments make some equivalent directions unlike. Each line is only one of those, and its indices don't say which.", "Wavevectors q are in the reciprocal axes of the conventional cell.", "The remaining notes are on the crystal's structure and ground state.", "A real form can lie above another if it is made at high pressure or temperature. DFT can also misrank two forms, as r²SCAN puts rutile above anatase, and hcp Co above bcc.", "In our tests on oxides, the gap in r²SCAN with a U missed measured ones by 0.5 eV on average, and was about as often too wide as too narrow.", "r²SCAN+U can choose the wrong magnetic order, or give one to a crystal that really has none."], "structure": {"origin_choice": 2, "cell": {"a": 2.81, "b": 4.575, "c": 5.731}, "sites": [["Li", "2a", 0.25, 0.25, 0.1169], ["Mn", "2a", 0.25, 0.25, 0.6354], ["O", "2b", 0.25, 0.75, 0.1402], ["O", "2b", 0.25, 0.75, 0.6]], "relaxed_in": "r²SCAN+U (U = 1.7 eV on Mn)", "starting_structure": "a measured one from the Crystallography Open Database"}, "values": {"has_imaginary_modes": false, "highest_frequency_cm-1": 729, "optical_frequencies_at_gamma_cm-1": [94, 151, 167, 189, 208, 235, 246, 271, 293, 351, 394, 400, 404, 412, 450, 492, 522, 558, 589, 623, 658], "highest_longitudinal_frequency_at_gamma_cm-1": 729, "frequencies_at_zone_boundary_cm-1": {"q = (0, 0, 1/2)": [84, 85, 96, 132, 155, 163, 165, 214, 237, 249, 262, 271, 403, 405, 409, 425, 428, 455, 503, 513, 563, 591, 707, 717], "q = (0, 1/2, 1/2)": [97, 97, 130, 130, 196, 196, 236, 236, 257, 257, 302, 302, 360, 360, 409, 409, 484, 484, 506, 506, 601, 601, 658, 658], "q = (1/2, 0, 0)": [109, 109, 180, 180, 250, 250, 303, 303, 317, 317, 331, 331, 386, 386, 406, 406, 435, 435, 522, 522, 573, 573, 646, 646], "q = (1/2, 0, 1/2)": [110, 110, 182, 182, 266, 266, 301, 301, 318, 318, 339, 339, 383, 383, 391, 391, 472, 472, 536, 536, 561, 561, 622, 622], "q = (0, 1/2, 0)": [122, 122, 130, 130, 167, 167, 222, 222, 259, 259, 273, 273, 406, 406, 413, 413, 476, 476, 507, 507, 597, 597, 629, 629], "q = (1/2, 1/2, 1/2)": [172, 189, 205, 206, 221, 222, 286, 288, 320, 326, 363, 366, 376, 377, 396, 396, 490, 490, 536, 536, 562, 562, 614, 616], "q = (1/2, 1/2, 0)": [177, 195, 206, 207, 235, 238, 256, 256, 323, 328, 352, 353, 390, 390, 401, 404, 438, 439, 526, 526, 605, 606, 620, 621]}, "dispersion_cm-1": {"(ζ, 0, 0)": {"ζ = 0": [0, 0, 0, 94, 151, 167, 189, 208, 235, 264, 271, 293, 351, 394, 403, 404, 412, 450, 522, 558, 589, 623, 658, 729], "ζ = 1/8*": [60, 61, 96, 145, 151, 187, 200, 217, 245, 283, 292, 294, 346, 390, 399, 423, 427, 443, 544, 547, 575, 609, 640, 727], "ζ = 1/4*": [91, 128, 132, 145, 193, 199, 255, 262, 281, 294, 319, 334, 349, 387, 393, 411, 464, 470, 517, 527, 574, 600, 601, 716], "ζ = 3/8*": [96, 129, 171, 182, 207, 233, 266, 302, 317, 319, 327, 352, 367, 386, 399, 401, 463, 465, 505, 509, 572, 580, 614, 687], "ζ = 1/2": [109, 109, 180, 180, 250, 250, 303, 303, 317, 317, 331, 331, 386, 386, 406, 406, 435, 435, 522, 522, 573, 573, 646, 646]}, "(0, ζ, 0)": {"ζ = 0": [0, 0, 0, 151, 162, 167, 189, 208, 246, 271, 293, 351, 394, 400, 404, 412, 450, 488, 496, 522, 558, 589, 623, 658], "ζ = 1/8*": [37, 39, 51, 155, 165, 165, 191, 206, 247, 270, 288, 344, 397, 400, 406, 412, 452, 488, 496, 521, 561, 592, 622, 657], "ζ = 1/4*": [72, 74, 94, 159, 165, 168, 201, 205, 250, 268, 274, 326, 402, 403, 410, 412, 457, 488, 497, 517, 569, 602, 618, 651], "ζ = 3/8*": [101, 105, 122, 148, 160, 178, 201, 229, 254, 258, 264, 302, 404, 407, 412, 413, 466, 484, 501, 512, 582, 609, 615, 642], "ζ = 1/2": [122, 122, 130, 130, 167, 167, 222, 222, 259, 259, 273, 273, 406, 406, 413, 413, 476, 476, 507, 507, 597, 597, 629, 629]}, "(0, 0, ζ)": {"ζ = 0": [0, 0, 0, 94, 151, 167, 189, 208, 235, 246, 271, 293, 351, 400, 404, 412, 450, 492, 494, 522, 558, 623, 658, 717], "ζ = 1/8*": [23, 30, 53, 93, 153, 164, 194, 204, 235, 246, 271, 286, 360, 401, 406, 411, 448, 489, 494, 521, 560, 614, 669, 718], "ζ = 1/4*": [47, 59, 89, 102, 155, 157, 192, 205, 236, 247, 271, 274, 377, 402, 410, 413, 442, 476, 497, 518, 562, 601, 686, 719], "ζ = 3/8*": [72, 82, 87, 139, 142, 160, 176, 212, 237, 248, 265, 271, 395, 403, 409, 420, 434, 463, 501, 515, 563, 593, 701, 718], "ζ = 1/2": [84, 85, 96, 132, 155, 163, 165, 214, 237, 249, 262, 271, 403, 405, 409, 425, 428, 455, 503, 513, 563, 591, 707, 717]}}, "density_of_states": {"bin_width_cm-1": 40, "percent_of_modes": [0, 1, 3, 7, 10, 6, 9, 7, 8, 10, 6, 5, 5, 6, 8, 5, 3, 1, 0]}, "mean_frequency_cm-1": 363, "mean_frequency_by_element_cm-1": {"Li": 321, "Mn": 283, "O": 425}, "debye_temperature_of_the_mean_frequency_K": 697, "widest_gap_cm-1": 0, "zero_point_energy_meV_per_atom": 67.6, "vibrational_free_energy_meV_per_atom": {"50 K": 68, "100 K": 67, "200 K": 60, "298 K": 46, "600 K": -34, "1000 K": -195}, "vibrational_entropy_J_per_K_mol_atoms": {"50 K": 0.6, "100 K": 3.1, "200 K": 10.4, "298 K": 17.2, "600 K": 32.2, "1000 K": 44.4}, "isochoric_heat_capacity_J_per_K_mol_atoms": {"50 K": 1.6, "100 K": 6.5, "200 K": 14.8, "298 K": 19.1, "600 K": 23.2, "1000 K": 24.3}, "isochoric_specific_heat_at_298_K_J_per_g_K": 0.812, "mean_on_site_force_constant_N_per_m": {"Li": 47, "Mn": 342, "O": 194}, "rms_displacement_along_one_axis_at_298_K_Å": {"Li": 0.138, "Mn": 0.065, "O": 0.081}, "rms_displacement_along_one_axis_at_0_K_Å": {"Li": 0.094, "Mn": 0.038, "O": 0.056}, "rms_displacement_by_axis_at_298_K_Å": {"Li": {"a": 0.114, "b": 0.183, "c": 0.102}, "Mn": {"a": 0.054, "b": 0.076, "c": 0.062}, "O": {"a": 0.066, "b": 0.103, "c": 0.069}}}, "measured": ["Measured: highest zone-centre phonon 657 cm⁻¹ (powder, Raman)."], "ground_state": {"method": "r²SCAN+U", "program": "dft", "energy_above_hull_meV_per_atom": 10, "magnetic_order": "antiferromagnetic"}, "notes_on_the_results": {"notes": ["The zone's boundary is listed only where a wave doubles the cell. The softest mode there has 57% of its kinetic energy on Li and 42% on O, and moves the atoms mostly along b. Li moves furthest.", "The spectrum has no gap wider than 6 cm⁻¹.", "The forces are those of its calculated antiferromagnetic order at 0 K.", "The remaining notes are on the crystal's structure and ground state.", "The crystal lies 10 meV per atom above another structure of this formula, one built by analogy with a form of LiDyO₂, in space group P2_1/c."]}, "run_times": {"this_property": ["r²SCAN+U single point, 85 runs (spin-polarised): from 13 s (16 atoms, 192 k-points) to 64 s (32 atoms, 96 k-points) on 16 vCPUs (AMD EPYC), summing to 51 min.", "PBEsol+U single point, 4 runs (16 atoms, spin-polarised): from 7 s (32 k-points, light settings) to 10 s (60 k-points) on 4 vCPUs (AMD EPYC), summing to 32 s.", "PBEsol+U single point (16 atoms, 256 k-points, spin-polarised): 9 s on 16 vCPUs (AMD EPYC).", "PBEsol+U search for the lowest filling of the orbitals, 2 runs (16 atoms, 20 k-points, spin-polarised, light settings): 4 s each on 4 vCPUs (AMD EPYC).", "PBEsol+U relaxation (16 atoms, 60 k-points, spin-polarised, 5 steps): 10 s on 16 vCPUs (AMD EPYC).", "PBEsol+U single point with band energies, 2 runs (16 atoms, 256 k-points, spin-polarised): 10 s (bands at 32 k-points) and 16 s (bands at 124 k-points) on 16 vCPUs (AMD EPYC).", "PBEsol+U DFPT permittivity and Born charges with their ground state (16 atoms, 5×5×5 k-mesh, further k-points of its own for the field's response, spin-polarised): 28 s on 16 vCPUs (AMD EPYC).", "phonopy, phonon spectrum and thermal properties from given force constants (8 atoms): 4 s on 4 vCPUs (AMD EPYC).", "phonopy, phonon density of states from given force constants (8 atoms): 3 s on 4 vCPUs (AMD EPYC).", "phonopy, phonon dispersion from given force constants (8 atoms): 2 s on 4 vCPUs (AMD EPYC).", "Together these used 14 vCPU-hours."]}}